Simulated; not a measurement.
{"material": "amorphous C₇₆Si₂₄ at 2.049 g/cm³", "family": "covalent amorphous films", "design": {"base": "C", "second": "Si", "second_percent": 24, "third": null, "third_percent": 0, "fourth": null, "fourth_percent": 0, "packing": 71}, "nominal_atomic_percent": {"C": 76.0, "Si": 24.0}, "method": "One cell of this glass, which learned potentials quenched from the melt and DFT then relaxed. One cell's values scatter about the glass's. Springs hindered gas molecules from forming while it was hot, and where there is Si they also hinder any O from bonding to C or H. The density is an input. So fast a quench leaves far more dangling bonds than a real film has, and the composition may really crystallise or unmix. VASP then calculated the cells in r²SCAN+rVV10 at one k-point, without spin. A cell counts as relaxed if no force is over 0.15 eV/Å. A learned potential proposes how the ions follow a strain or a field, and directions in which it slides are pinned. That can leave one cell's modulus a fifth too high. The moduli are Voigt's averages, an upper bound. Neighbours are counted within 0.4 Å of the sum of their covalent radii but not across four-membered rings, and their means are over the atoms other than hydrogen. The mean bond length averages each kind of bond's median, and leaves out bonds to hydrogen. The formation energy is from the elements' crystals and molecules, whose runs had their own cutoff and k-meshes, with no correction. The electrons' responses are plain r²SCAN's. The spectrum is of independent electrons on a finer mesh, with the empty bands raised by HSE06's shift. The index is at 633 nm, from ε∞ in a finite field, with that spectrum's dispersion. A defect's absorption can pull a cell's index below √ε∞.", "check_against_measurements": {"summary": "Against measurements on deposited films, at their measured densities, this method's mean error, and its root-mean-square error in a change, were: Young's modulus 15% high and 31% (9 cases, and 4 with no value); index 31% high and 76% (10 cases, and 7 with no value); dielectric constant κ 4% low and 23% (13 cases, and 1 with no value). Over amorphous materials of all sorts, they were 1% high and 2% for 50 bond lengths, and 1% high and 13% for 53 coordination numbers. The index did no better than predicting no change. No formation energy or thermal conductivity was compared.", "properties": {"Young's modulus": {"bar": "missed, with an error in a change of 31%, against a bar of 22% and 143% for predicting no change", "least_change_taken_as_resolved": "37%"}, "dielectric constant κ": {"bar": "missed, with an error in a change of 23%, against a bar of 15% and 40% for predicting no change", "least_change_taken_as_resolved": "27%"}, "mean bond length": {"bar": "missed, with an error in a change of 2.7% among films, against a bar of 2% and 22% for predicting no change", "least_change_taken_as_resolved": "4%"}, "mean coordination number": {"bar": "missed, with an error in a change of 13% (15% among films), against a bar of 10% and 69% for predicting no change", "least_change_taken_as_resolved": "17%"}}, "failed": {"refractive index": "an error in a change of 76%, against a bar of 3.5% and 18% for predicting no change"}}, "atoms_in_the_cell": {"C": 76, "Si": 24}, "density_g_per_cm3": 2.049, "youngs_modulus_gpa": 156.768, "mean_coordination": 3.26, "mean_bond_length_angstrom": 1.709, "formation_energy_ev_per_atom": 0.627, "pressure_gpa": -3.998, "bulk_modulus_gpa": 100.143, "shear_modulus_gpa": 63.259, "failures": [], "structure_from_the_learned_potential": {"cubic_cell_side_angstrom": 10.875, "positions_angstrom": {"C": [[4.736, 10.451, 5.499], [0.597, 4.236, 3.796], [5.284, 0.288, 7.902], [5.77, 5.199, 8.644], [5.069, 7.63, 9.041], [8.015, 4.447, 9.298], [4.062, 2.5, 10.758], [8.396, 4.01, 2.048], [5.775, 9.906, 4.644], [9.954, 3.175, 6.124], [10.304, 1.148, 9.653], [4.945, 3.243, 0.596], [6.407, 0.91, 8.517], [3.881, 4.197, 5.638], [7.632, 2.989, 2.037], [6.493, 1.367, 6.147], [2.247, 9.306, 7.072], [4.649, 3.067, 5.119], [5.65, 2.591, 5.988], [4.086, 6.084, 7.373], [9.442, 7.554, 2.549], [1.539, 0.892, 7.331], [2.666, 4.669, 5.102], [6.313, 0.499, 0.527], [0.876, 9.747, 8.674], [10.7, 0.075, 4.041], [8.824, 1.117, 4.986], [9.171, 5.066, 9.935], [2.753, 7.159, 1.613], [0.317, 6.68, 10.708], [3.174, 7.011, 6.916], [0.888, 8.857, 7.628], [2.127, 10.542, 8.075], [4.957, 6.354, 8.471], [10.536, 4.568, 9.669], [9.883, 3.297, 7.57], [4.846, 1.765, 2.869], [1.843, 4.596, 0.063], [9.28, 4.912, 2.833], [0.264, 0.997, 5.095], [9.811, 4.326, 5.386], [7.441, 0.866, 5.191], [6.893, 7.109, 5.194], [0.682, 5.301, 10.499], [9.286, 0.061, 4.084], [8.765, 9.626, 10.038], [5.452, 4.294, 7.607], [5.957, 3.081, 7.222], [2.23, 9.184, 3.82], [0.104, 7.721, 7.158], [9.006, 1.524, 9.603], [1.427, 0.693, 5.935], [3.202, 8.259, 7.551], [4.614, 9.611, 2.062], [5.36, 0.395, 6.501], [8.376, 8.331, 9.93], [8.205, 10.093, 3.742], [4.411, 4.821, 6.801], [10.789, 8.037, 2.715], [1.784, 4.146, 4.188], [4.725, 4.699, 0.946], [10.038, 6.953, 7.805], [6.751, 6.023, 10.81], [6.827, 5.143, 9.517], [7.055, 10.561, 4.496], [9.142, 6.185, 2.267], [7.964, 6.659, 5.601], [6.927, 1.974, 7.616], [9.95, 1.806, 5.485], [4.11, 8.566, 8.589], [0.884, 9.902, 0.881], [0.305, 7.149, 5.774], [10.816, 3.792, 8.523], [5.659, 5.532, 0.641], [10.135, 4.408, 3.938], [4.581, 2.428, 3.921]], "Si": [[0.661, 9.796, 2.848], [1.978, 0.586, 0.918], [7.566, 0.369, 9.959], [2.701, 10.118, 5.406], [4.461, 0.67, 10.764], [5.845, 8.081, 3.997], [3.897, 10.382, 8.871], [6.176, 2.097, 1.509], [6.193, 9.566, 1.174], [0.829, 2.118, 8.697], [3.647, 8.266, 2.811], [10.634, 10.232, 10.158], [6.524, 7.899, 10.284], [7.876, 8.637, 2.697], [2.05, 6.314, 5.649], [9.618, 6.092, 6.162], [9.689, 6.944, 9.612], [1.058, 7.691, 4.156], [8.379, 2.827, 8.44], [8.377, 5.457, 0.752], [1.114, 7.815, 1.055], [3.797, 0.306, 2.232], [2.235, 2.806, 10.512], [3.039, 5.525, 1.039]]}}, "structure_relaxed_by_dft": {"cubic_cell_side_angstrom": 10.875, "positions_angstrom": {"C": [[4.723, 10.477, 5.508], [0.687, 4.261, 3.721], [5.279, 0.287, 7.928], [5.755, 5.188, 8.657], [5.071, 7.628, 9.038], [7.991, 4.429, 9.33], [4.053, 2.464, 10.716], [8.379, 4.034, 2.099], [5.784, 9.931, 4.63], [9.981, 3.211, 6.094], [10.301, 1.16, 9.629], [4.923, 3.185, 0.592], [6.41, 0.867, 8.537], [3.903, 4.205, 5.621], [7.619, 3.0, 2.034], [6.506, 1.356, 6.16], [2.241, 9.306, 7.072], [4.664, 3.073, 5.084], [5.627, 2.565, 5.995], [4.091, 6.088, 7.358], [9.433, 7.569, 2.527], [1.557, 0.896, 7.326], [2.673, 4.63, 5.106], [6.304, 0.48, 0.534], [0.872, 9.767, 8.68], [10.666, 0.082, 4.03], [8.813, 1.16, 4.942], [9.16, 5.027, 9.964], [2.757, 7.11, 1.658], [0.317, 6.667, 10.72], [3.191, 7.017, 6.872], [0.891, 8.871, 7.645], [2.149, 10.544, 8.08], [4.95, 6.356, 8.468], [10.513, 4.568, 9.657], [9.832, 3.365, 7.541], [4.83, 1.718, 2.866], [1.844, 4.582, 0.024], [9.318, 4.939, 2.852], [0.245, 1.039, 5.117], [9.89, 4.369, 5.367], [7.47, 0.904, 5.184], [6.925, 7.164, 5.231], [0.673, 5.287, 10.479], [9.273, 0.095, 4.054], [8.758, 9.62, 10.054], [5.442, 4.282, 7.618], [5.925, 3.045, 7.231], [2.224, 9.181, 3.825], [0.104, 7.733, 7.187], [8.989, 1.528, 9.613], [1.436, 0.714, 5.934], [3.212, 8.259, 7.528], [4.591, 9.571, 2.045], [5.352, 0.397, 6.505], [8.365, 8.317, 9.926], [8.175, 10.094, 3.728], [4.424, 4.818, 6.798], [10.808, 8.045, 2.705], [1.841, 4.007, 4.17], [4.719, 4.639, 0.926], [10.052, 6.945, 7.834], [6.733, 6.019, 10.834], [6.811, 5.152, 9.533], [7.047, 10.57, 4.467], [9.138, 6.212, 2.264], [7.994, 6.691, 5.636], [6.917, 1.959, 7.617], [9.985, 1.85, 5.456], [4.099, 8.556, 8.586], [0.883, 9.942, 0.879], [0.312, 7.179, 5.804], [10.821, 3.815, 8.464], [5.633, 5.528, 0.683], [10.217, 4.484, 3.9], [4.566, 2.45, 3.895]], "Si": [[0.669, 9.808, 2.83], [1.981, 0.633, 0.943], [7.563, 0.36, 9.983], [2.695, 10.129, 5.413], [4.429, 0.635, 10.798], [5.846, 8.099, 4.018], [3.893, 10.359, 8.89], [6.184, 2.084, 1.536], [6.165, 9.558, 1.181], [0.845, 2.137, 8.675], [3.636, 8.241, 2.837], [10.627, 10.248, 10.155], [6.513, 7.901, 10.287], [7.868, 8.616, 2.705], [2.056, 6.291, 5.61], [9.654, 6.096, 6.172], [9.69, 6.942, 9.627], [1.053, 7.684, 4.176], [8.362, 2.832, 8.439], [8.365, 5.438, 0.775], [1.108, 7.771, 1.106], [3.774, 0.28, 2.287], [2.229, 2.806, 10.487], [3.047, 5.498, 1.01]]}}, "run_times": ["melt and quenches on learned NEPs in LAMMPS, and an anneal on PET-MAD-S 1.6, 6 runs (100 atoms): 2,576 to 4,390 s each on 4 vCPUs (AMD EPYC, Intel Xeon).", "r²SCAN+rVV10 relaxation in VASP, 4 runs (100 atoms): 276 to 792 s each on 16 vCPUs (AMD EPYC, Intel Xeon).", "a step, with no result, 2 runs: 44 to 74 s each on 16 vCPUs (AMD EPYC, Intel Xeon).", "r²SCAN+rVV10 elastic constants in VASP, 4 runs (100 atoms): 769 to 992 s each on 16 vCPUs (AMD EPYC).", "HSE06 levels in VASP, 2 runs (100 atoms): 80 to 118 s each on 16 vCPUs (AMD EPYC).", "r²SCAN optical spectrum in VASP, 2 runs (100 atoms): 346 to 353 s each on 16 vCPUs (Intel Xeon)."]}